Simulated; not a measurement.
{"property": "hyperfine couplings of a paramagnetic defect, as ESR and ENDOR would see them", "host": "monoclinic ZrO₂", "formula": "ZrO2", "defect": "Co on a site of Zr", "symbol": "Co_Zr", "charge": -2, "spin_S": "3/2", "method": "Every coupling is calculated by DFT, and not measured, in the plane-wave PAW program VASP 6.6.1 (a patched build), with the tensors as in Szász, Hornos, Marsman and Gali (Phys. Rev. B 88, 075202). Each is under its method's name: the screened hybrid HSE06; DD-PBE0, an unscreened hybrid with a share of 1/ε∞ = 0.206 of exact exchange (with ε∞ from r²SCAN in our DFT code); the meta-GGA r²SCAN; or the GGA PBEsol. With less exact exchange a trapped carrier tends to spread further. The cell has 144 sites, on r²SCAN's lattice from our DFT code, with the Γ point alone, a cutoff of 400 eV and the PAW files Co_pv, O and Zr_sv_GW. The starting structure and the spin came from an earlier search over sites, shapes and spins, in r²SCAN and HSE06 in our DFT code. HSE06 relaxed it at that spin, aiming at forces under 0.05 eV/Å. Each method was then made self-consistent at that one structure and spin, from HSE06's orbitals. The contact term includes VASP's perturbative term for the core's polarisation at Co and O, which VASP finds with a GGA's potential in every method. It leaves out the frozen core's polarisation at Zr. No zero-field splitting is given, since this method can't give one for spins on heavier atoms or on separate anions. The calculation is scalar-relativistic, with no spin–orbit coupling, and so has no g shift and no orbital term. It has no vibrations either. Nuclear spins, moments and abundances are from EasySpin's table, after Stone (IAEA INDC(NDS)-0658 and 0650).", "lab_check": "For transition-metal guests' own nuclei, the method missed its check against 28 measured couplings: HSE06's median error in a coupling's size was 39%, with 8 within 30%. DD-PBE0's was 39%, r²SCAN's 51% and PBEsol's 48%. Even the 16 d³ and d⁵ ions of V to Fe, which have little orbital moment, were all too small in size in HSE06, by 30 to 57%. The 5 d⁷ and d⁸ ions of Co, Ni and Cu, whose orbital term is left out, were all too large, by 15 to 216%. For nuclei other than transition-metal guests' own, the method passed its check against 73 measured couplings of 45 centres: HSE06's median error in a coupling's size was 7%, with 65 within 30%. DD-PBE0's was 7%, r²SCAN's 10% and PBEsol's 19%. HSE06's median error in 16 measured quadrupole couplings' sizes was 8%, and 58 of 71 centres had the point group of their source's model. Signs weren't checked, and many of the measured values were read from abstracts or from others' tables. Another 8 measured centres have no finished calculation.", "known_error": "In tests in HSE06 on a few centres, the largest coupling of the atom with the most spin changed by up to 7% in a cell twice as large (5 centres, in SiC, AlN, Si₃N₄ and HfO₂), by up to 3% with a higher cutoff and finer grids (9 centres), and by under 1% when relaxed further (10). In the first two of those tests, weaker couplings changed by up to 11% and 6%. All of those were at the Γ point. For five more centres in smaller cells of InGaZnO₄, In₂O₃ and ZnO, three of them at a mean-value point, the higher cutoff and finer grids changed none by over 4%. In narrower gaps the spin reaches further, and the errors are larger: for Se⁺ in Si, in PBEsol, 512 sites on a mesh changed the nearest Si's coupling by about 20%, and a weaker one by over a factor of two. Each PAW file was tested on a few small radicals or free ions, against all-electron X2C in PySCF in the same functional, with the coupling's operator by our own code. Each isotope below has VASP's error in a for the worst test with s-like spin, and for the worst with pure p or d spin, whose a comes from polarisation alone, where there was such a test. Those errors are percentages of the all-electron HSE06 value, and a positive one lies on the side away from zero. With p or d spin, much of r²SCAN's and PBEsol's difference from HSE06 in a is this error in the core's treatment, so b and the atoms' spins compare the functionals more fairly. The field gradients weren't tested in that way. Quadrupole couplings of B, Zn, Ga, Ge and In may be somewhat off. Searching 47 defects again, with three times the random moves, found a state that was over 0.1 eV lower at 5 of their 154 stable charges (3%), all in oxides.", "definitions": "Couplings are for H = S·A·I, with the state's whole spin S, and include the sign of the isotope's magnetic moment. The isotropic part a is the contact term. The axial part b is half of the dipolar principal value of largest size, so an axial tensor has a + 2b along its axis and a − b across it. At g = 2, 28.0 MHz splits a line by 1 mT. Vzz is the electric field gradient's principal value of largest size, and η is |Vxx − Vyy|/|Vzz|. In the methods other than HSE06, b and Vzz are from the principal values whose axes lie nearest to HSE06's. An atom's spin is the net spin, in electrons, of all the space that is nearer to it than to any other atom, so a vacancy's is shared among its neighbours. The parts by angular momentum are those within its PAW sphere, which misses much of a diffuse orbital and can take in some of a neighbour's. Places are in Å from the defect's middle. They and the axes are in the Cartesian frame of the primitive cell below. A small v is a vacancy.", "notes": ["Spin lies in the d shell of Co. Except in high-spin d⁵ and octahedral d³, the missing orbital term can change its couplings by up to a factor of three, or even their sign.", "A small a of Zr is rough, and wasn't used in finding the point group. The couplings were calculated with VASP's fine grid doubled. "], "structure_in_HSE06": {"in_words": "One Co lies on a 7-fold site of Zr, with 7 O at 2.06 to 2.48 Å.", "atoms_as_element_x_y_z_spin": ["Co 0.00 0.00 0.00 2.77", "O -1.72 1.10 -0.26 0.04", "O -1.15 -1.56 0.82 0.03", "O -0.76 -0.75 -1.88 0.04", "O 0.74 1.47 1.51 0.02", "O 1.66 -1.17 -0.97 0.03", "O 1.20 1.59 -1.19 0.02", "O 1.26 -1.16 1.79 0.02"]}, "spin_on_all_atoms_by_element": {"HSE06": {"Co": 2.77, "O": 0.21, "Zr": 0.02}, "DD-PBE0": {"Co": 2.75, "O": 0.23, "Zr": 0.02}, "r²SCAN": {"Co": 2.71, "O": 0.27, "Zr": 0.02}, "PBEsol": {"Co": 2.6, "O": 0.36, "Zr": 0.04}}, "isotopes": {"⁵⁹Co": {"I": "7/2", "γ/2π_MHz/T": 10.077, "Q_barn": 0.42, "natural_abundance_percent": 100.0, "tests_on_radicals": {"with pure d spin": {"all_electron_a_in_HSE06_MHz": -307, "VASP's_error_percent": {"HSE06": 6, "r²SCAN": 34, "PBEsol": 7}}}}, "¹⁷O": {"I": "5/2", "γ/2π_MHz/T": -5.774, "Q_barn": -0.0256, "natural_abundance_percent": 0.038, "tests_on_radicals": {"with s-like spin": {"all_electron_a_in_HSE06_MHz": -275, "VASP's_error_percent": {"HSE06": 3, "r²SCAN": 15, "PBEsol": 6}}, "with pure p spin": {"all_electron_a_in_HSE06_MHz": -58.8, "VASP's_error_percent": {"HSE06": 5, "r²SCAN": 69, "PBEsol": 19}}, "VASP's_error_in_b_in_HSE06_percent": 2}}, "⁹¹Zr": {"I": "5/2", "γ/2π_MHz/T": -3.975, "Q_barn": -0.176, "natural_abundance_percent": 11.22, "tests_on_radicals": {"with pure d spin": {"all_electron_a_in_HSE06_MHz": 241, "VASP's_error_percent": {"HSE06": 16, "r²SCAN": 58}}, "with s-like spin": {"all_electron_a_in_HSE06_MHz": -255, "VASP's_error_percent": {"HSE06": -12, "r²SCAN": -9, "PBEsol": -10}}, "VASP's_error_in_b_in_HSE06_percent": 0}}}, "about_the_shells": "No symmetry was imposed on the runs. The approximate point group has those of the crystal's operations that keep the nearby atoms within 0.07 Å (0.2 Å in a flexible network, if its bonds match), and the main spins and their couplings within 15%, in HSE06 or on a mesh if one was run. Spins and tensors are averaged over it, since the supercell and its k-point often have less symmetry than the defect. Where they split like nuclei by more than that, the group found is too low. A shell is the nuclei of one element that lie about as far from the defect's middle and whose principal values match within about 5% of the largest, by symmetry or by chance. Its values are their mean, and its place, neighbours and axis are those of one of them. Only the defect's own atoms, those with the most spin and the most strongly coupled are given, and none that lies nearly as close to the defect's image in the next cell. The values are for one frozen structure, whose spin can be gathered on fewer atoms than ESR finds. A real centre that hops or tunnels between like distortions shows their average, and one on another of the host's sites may differ.", "approximate_point_group": "C1", "shells": [{"nucleus": "⁵⁹Co", "count": 1, "role": "the defect's own and the one with the most spin in HSE06", "place_Å": "0.00 0.00 0.00", "neighbours": "6 O at 2.06 to 2.32 Å", "spin_on_each_atom": {"HSE06": 2.769, "DD-PBE0": 2.75, "r²SCAN": 2.706, "PBEsol": 2.603}, "spin_in_its_sphere_in_HSE06": {"s": 0.008, "p": 0.011, "d": 2.737}, "isotropic_a_MHz": {"HSE06": -175, "DD-PBE0": -171, "r²SCAN": -153, "PBEsol": -145}, "core's_part_of_a_in_HSE06_MHz": -239, "axial_b_MHz": {"HSE06": 15.5, "DD-PBE0": 15.9, "r²SCAN": 14.5, "PBEsol": 19.0}, "principal_values_in_HSE06_MHz": [-205, -175, -144], "quadrupole_coupling_eQVzz/h_MHz": {"HSE06": 62.7, "DD-PBE0": 63.7, "r²SCAN": 58.9, "PBEsol": 72.0}, "η_in_HSE06": 0.82}, {"nucleus": "¹⁷O", "count": 1, "place_Å": "-1.72 1.10 -0.26", "from_the_nearest_atom_with_the_most_spin_Å": 2.06, "neighbours": "2 Zr at 1.97 to 2.09 Å and 1 Co at 2.06 Å", "spin_on_each_atom": {"HSE06": 0.04, "DD-PBE0": 0.043, "r²SCAN": 0.051, "PBEsol": 0.066}, "spin_in_its_sphere_in_HSE06": {"s": 0.004, "p": 0.029}, "isotropic_a_MHz": {"HSE06": -12.6, "DD-PBE0": -12.8, "r²SCAN": -14.5, "PBEsol": -14.3}, "core's_part_of_a_in_HSE06_MHz": 1.53, "axial_b_MHz": {"HSE06": -2.28, "DD-PBE0": -2.38, "r²SCAN": -2.65, "PBEsol": -3.02}, "principal_values_in_HSE06_MHz": [-17.2, -11.0, -9.63], "axis_of_b_in_HSE06": "0.84 -0.52 0.15", "quadrupole_coupling_eQVzz/h_MHz": {"HSE06": 0.53, "DD-PBE0": 0.55, "r²SCAN": 0.57, "PBEsol": 0.73}, "η_in_HSE06": 0.7}, {"nucleus": "¹⁷O", "count": 1, "place_Å": "-1.15 -1.56 0.82", "from_the_nearest_atom_with_the_most_spin_Å": 2.1, "neighbours": "2 Zr at 1.99 to 2.07 Å and 1 Co at 2.10 Å", "spin_on_each_atom": {"HSE06": 0.029, "DD-PBE0": 0.031, "r²SCAN": 0.036, "PBEsol": 0.047}, "spin_in_its_sphere_in_HSE06": {"s": 0.004, "p": 0.022}, "isotropic_a_MHz": {"HSE06": -12.6, "DD-PBE0": -12.8, "r²SCAN": -13.9, "PBEsol": -14.2}, "core's_part_of_a_in_HSE06_MHz": 1.08, "axial_b_MHz": {"HSE06": -2.24, "DD-PBE0": -2.33, "r²SCAN": -2.54, "PBEsol": -2.94}, "principal_values_in_HSE06_MHz": [-17.1, -10.4, -10.3], "axis_of_b_in_HSE06": "0.52 0.75 -0.40", "quadrupole_coupling_eQVzz/h_MHz": {"HSE06": -1.34, "DD-PBE0": -1.38, "r²SCAN": -1.41, "PBEsol": -1.72}, "η_in_HSE06": 0.37}, {"nucleus": "¹⁷O", "count": 1, "place_Å": "-0.76 -0.75 -1.88", "from_the_nearest_atom_with_the_most_spin_Å": 2.16, "neighbours": "2 Zr at 1.99 to 2.01 Å and 1 Co at 2.16 Å", "spin_on_each_atom": {"HSE06": 0.038, "DD-PBE0": 0.041, "r²SCAN": 0.048, "PBEsol": 0.064}, "spin_in_its_sphere_in_HSE06": {"s": 0.004, "p": 0.03}, "isotropic_a_MHz": {"HSE06": -10.1, "DD-PBE0": -10.3, "r²SCAN": -11.6, "PBEsol": -11.2}, "core's_part_of_a_in_HSE06_MHz": 1.64, "axial_b_MHz": {"HSE06": -2.59, "DD-PBE0": -2.71, "r²SCAN": -3.01, "PBEsol": -3.52}, "principal_values_in_HSE06_MHz": [-15.3, -7.92, -7.17], "axis_of_b_in_HSE06": "0.33 0.30 0.90", "quadrupole_coupling_eQVzz/h_MHz": {"HSE06": -0.42, "DD-PBE0": -0.4, "r²SCAN": -0.4, "PBEsol": -0.7}, "η_in_HSE06": 0.47}, {"nucleus": "¹⁷O", "count": 1, "place_Å": "1.66 -1.17 -0.97", "from_the_nearest_atom_with_the_most_spin_Å": 2.25, "neighbours": "3 Zr at 2.10 to 2.22 Å and 1 Co at 2.25 Å", "spin_on_each_atom": {"HSE06": 0.029, "DD-PBE0": 0.031, "r²SCAN": 0.037, "PBEsol": 0.049}, "spin_in_its_sphere_in_HSE06": {"s": 0.003, "p": 0.023}, "isotropic_a_MHz": {"HSE06": -8.76, "DD-PBE0": -8.92, "r²SCAN": -10.2, "PBEsol": -9.95}, "core's_part_of_a_in_HSE06_MHz": 1.2, "axial_b_MHz": {"HSE06": -2.3, "DD-PBE0": -2.39, "r²SCAN": -2.68, "PBEsol": -3.14}, "principal_values_in_HSE06_MHz": [-13.3, -6.55, -6.37], "axis_of_b_in_HSE06": "0.74 -0.53 -0.42", "quadrupole_coupling_eQVzz/h_MHz": {"HSE06": -0.38, "DD-PBE0": -0.43, "r²SCAN": -0.6, "PBEsol": -0.84}, "η_in_HSE06": 0.88}, {"nucleus": "¹⁷O", "count": 1, "place_Å": "0.74 1.47 1.51", "from_the_nearest_atom_with_the_most_spin_Å": 2.23, "neighbours": "3 Zr at 2.11 to 2.21 Å and 1 Co at 2.23 Å", "spin_on_each_atom": {"HSE06": 0.024, "DD-PBE0": 0.025, "r²SCAN": 0.03, "PBEsol": 0.039}, "spin_in_its_sphere_in_HSE06": {"s": 0.003, "p": 0.018}, "isotropic_a_MHz": {"HSE06": -9.28, "DD-PBE0": -9.47, "r²SCAN": -10.6, "PBEsol": -10.6}, "core's_part_of_a_in_HSE06_MHz": 0.89, "axial_b_MHz": {"HSE06": -1.94, "DD-PBE0": -2.02, "r²SCAN": -2.24, "PBEsol": -2.56}, "principal_values_in_HSE06_MHz": [-13.2, -7.36, -7.31], "axis_of_b_in_HSE06": "0.39 0.65 0.65", "quadrupole_coupling_eQVzz/h_MHz": {"HSE06": -0.72, "DD-PBE0": -0.72, "r²SCAN": -0.7, "PBEsol": -0.86}, "η_in_HSE06": 0.42}, {"nucleus": "¹⁷O", "count": 1, "place_Å": "1.20 1.59 -1.19", "from_the_nearest_atom_with_the_most_spin_Å": 2.32, "neighbours": "3 Zr at 2.10 to 2.19 Å and 1 Co at 2.32 Å", "spin_on_each_atom": {"HSE06": 0.021, "DD-PBE0": 0.023, "r²SCAN": 0.025, "PBEsol": 0.032}, "spin_in_its_sphere_in_HSE06": {"s": 0.003, "p": 0.015}, "isotropic_a_MHz": {"HSE06": -8.53, "DD-PBE0": -8.71, "r²SCAN": -9.63, "PBEsol": -9.89}, "core's_part_of_a_in_HSE06_MHz": 0.77, "axial_b_MHz": {"HSE06": -1.75, "DD-PBE0": -1.79, "r²SCAN": -1.9, "PBEsol": -2.11}, "principal_values_in_HSE06_MHz": [-12.0, -6.86, -6.71], "axis_of_b_in_HSE06": "0.50 0.69 -0.53", "quadrupole_coupling_eQVzz/h_MHz": {"HSE06": -0.87, "DD-PBE0": -0.92, "r²SCAN": -1.04, "PBEsol": -1.2}, "η_in_HSE06": 0.55}, {"nucleus": "⁹¹Zr", "count": 1, "place_Å": "-2.85 2.54 0.47", "from_the_nearest_atom_with_the_most_spin_Å": 3.85, "neighbours": "7 O at 1.97 to 2.34 Å", "spin_on_each_atom": {"HSE06": 0.005, "DD-PBE0": 0.005, "r²SCAN": 0.006, "PBEsol": 0.008}, "spin_in_its_sphere_in_HSE06": {"s": 0.001, "d": 0.004}, "isotropic_a_MHz": {"HSE06": -2.0, "DD-PBE0": -2.09, "r²SCAN": -2.29, "PBEsol": -3.53}, "axial_b_MHz": {"HSE06": -0.25, "DD-PBE0": -0.26, "r²SCAN": -0.29, "PBEsol": -0.39}, "principal_values_in_HSE06_MHz": [-2.5, -1.84, -1.68], "axis_of_b_in_HSE06": "-0.63 0.72 0.29", "quadrupole_coupling_eQVzz/h_MHz": {"HSE06": -23.0, "DD-PBE0": -23.0, "r²SCAN": -23.0, "PBEsol": -22.8}, "η_in_HSE06": 0.41}], "agreement_between_methods": {"about": "Each is against HSE06. The overlap is 1 − Σ|s − s′|/Σ(|s| + |s′|) over all atoms, and is 1 where their spins are the same. The counts and the mean are over the shells above that have a principal value of 5 MHz or more in HSE06, and the mean is of the changes' sizes, in the principal value whose axis lies nearest to that of HSE06's largest. DD-PBE0 has nearly HSE06's share of exact exchange in this host, so their agreement is little test.", "DD-PBE0": {"overlap_of_the_atoms'_spins": 0.99, "shells_with_the_same_sign_of_a": "7 of 7", "same_strongest_shell": true, "mean_change_in_the_largest_principal_value_percent": 2}, "r²SCAN": {"overlap_of_the_atoms'_spins": 0.98, "shells_with_the_same_sign_of_a": "7 of 7", "same_strongest_shell": true, "mean_change_in_the_largest_principal_value_percent": 13}, "PBEsol": {"overlap_of_the_atoms'_spins": 0.94, "shells_with_the_same_sign_of_a": "7 of 7", "same_strongest_shell": true, "mean_change_in_the_largest_principal_value_percent": 18}}, "host_crystal": {"space_group": "P2_1/c", "primitive_cell_Å": ["5.1534 0.0000 -0.0098", "0.0000 5.2249 0.0000", "-0.8617 0.0000 5.2606"], "supercell_matrix": [[-1, -2, -1], [1, -2, 1], [-2, 1, 1]], "nearest_image_Å": 12.5}, "run_times": ["a rough start in PBEsol or PBEsol+U, an HSE06 relaxation, and the couplings in HSE06 and then in the three other methods, in VASP (144 atoms): 15,332 s on 16 vCPUs (AMD EPYC)."]}